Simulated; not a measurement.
{"material": "amorphous La₅₄Ti₄₆ oxide", "family": "amorphous high-κ oxides", "design": {"base": "La", "second": "Ti", "second_percent": 46, "third": null, "third_percent": 0, "fourth": null, "fourth_percent": 0, "nitrogen": 0}, "nominal_atomic_percent": {"La": 19.78, "O": 63.37, "Ti": 16.85}, "method": "One cell of this glass, which learned potentials quenched from the melt and DFT then relaxed. One cell's values scatter about the glass's. Springs kept the hot anions from pairing. So fast a quench leaves more disorder than a real glass has, and the composition may really crystallise or unmix. VASP then calculated the cells in r²SCAN+rVV10 at one k-point, without spin. A cell counts as relaxed if no force is over 0.15 eV/Å. A learned potential proposes how the ions follow a strain or a field, and directions in which it slides are pinned. That can leave one cell's modulus a fifth too high. The moduli are Voigt's averages, an upper bound. Neighbours are counted within 1.32 times the cation's usual distance to its three nearest anions, and their means are over the cations. The mean bond length averages each kind of bond's median. The formation energy is from the elements' crystals and molecules, whose runs had their own cutoff and k-meshes, with no correction. The electrons' responses are plain r²SCAN's. The spectrum is of independent electrons on a finer mesh, with the empty bands raised by HSE06's shift. Tauc's line is fitted where α is 30,000 to 200,000 per cm, and no gap is given where it ends well below the cells' lowest transitions. The index is at 633 nm, from ε∞ in a finite field, with that spectrum's dispersion.", "check_against_measurements": {"summary": "Against measurements on dense films and bulk glasses of oxides and oxynitrides, this method's mean error, and its root-mean-square error in a change, were: density 1% low and 5% (45 cases); Young's modulus 18% low and 21% (29 cases); index 1% high and 3% (34 cases); dielectric constant κ 3% low and 37% (76 cases); Tauc gap 13% low and 23% (31 cases, and 1 with no value). Over amorphous materials of all sorts, they were 1% high and 2% for 50 bond lengths, and 1% high and 13% for 53 coordination numbers. No formation energy or thermal conductivity was compared.", "properties": {"density": {"bar": "met", "least_change_taken_as_resolved": "12%"}, "Young's modulus": {"bar": "missed, with an error in a change of 21% (23% among films), against a bar of 11% and 64% for predicting no change", "least_change_taken_as_resolved": "26%"}, "refractive index": {"bar": "missed, with an error in a change of 4.1% among films, against a bar of 3.5% and 19% for predicting no change", "least_change_taken_as_resolved": "7%"}, "dielectric constant κ": {"bar": "missed, with an error in a change of 37% (45% among films), against a bar of 15% and 90% for predicting no change", "least_change_taken_as_resolved": "57%"}, "Tauc gap": {"bar": "missed, with an error in a change of 23%, against a bar of 9% and 39% for predicting no change", "least_change_taken_as_resolved": "26%"}, "mean bond length": {"bar": "missed, with an error in a change of 2.7% among films, against a bar of 2% and 22% for predicting no change", "least_change_taken_as_resolved": "4%"}, "mean coordination number": {"bar": "missed, with an error in a change of 13% (15% among films), against a bar of 10% and 69% for predicting no change", "least_change_taken_as_resolved": "17%"}}}, "known_limit": "In the comparison with measurements, five of nine films with much La or Zr had a calculated κ of 1.6 to 1.8 times the measured one, though two of LaLuO₃ had a third too little. So a rise in κ that comes from adding either may not be real.", "atoms_in_the_cell": {"La": 20, "O": 64, "Ti": 17}, "density_g_per_cm3": 5.217, "youngs_modulus_gpa": 95.078, "mean_coordination": 6.378, "mean_bond_length_angstrom": 2.272, "formation_energy_ev_per_atom": -3.612, "static_dielectric_constant": 20.899, "refractive_index": 2.118, "tauc_gap_ev": 4.654, "bulk_modulus_gpa": 92.701, "shear_modulus_gpa": 35.769, "electronic_dielectric_constant": 4.311, "hse06_gap_between_levels_at_gamma_ev": 4.477, "failures": [], "structure_from_the_learned_potential": {"cubic_cell_side_angstrom": 11.379, "positions_angstrom": {"La": [[0.074, 2.312, 10.781], [5.887, 9.536, 3.822], [8.442, 6.459, 2.043], [1.175, 5.144, 8.287], [10.869, 5.463, 4.913], [2.765, 7.309, 5.45], [7.392, 2.251, 4.239], [10.619, 8.349, 7.7], [3.334, 1.172, 2.495], [8.693, 11.161, 9.681], [3.658, 2.563, 10.254], [6.076, 1.632, 7.777], [2.402, 8.096, 10.155], [7.625, 3.827, 10.49], [9.677, 2.814, 7.373], [0.926, 8.236, 2.595], [11.195, 0.098, 4.05], [1.984, 4.784, 1.891], [5.761, 8.836, 7.642], [2.162, 2.257, 6.299]], "O": [[3.722, 5.132, 6.034], [6.03, 4.317, 3.789], [4.372, 0.637, 9.156], [1.975, 0.772, 4.466], [7.527, 7.628, 3.774], [8.075, 7.867, 7.978], [8.202, 1.977, 1.437], [8.114, 1.369, 6.324], [6.676, 4.838, 1.051], [6.133, 8.23, 1.649], [7.199, 10.906, 0.038], [0.048, 6.873, 9.715], [4.294, 11.184, 4.073], [3.655, 9.276, 8.494], [5.477, 3.914, 8.951], [10.499, 4.253, 9.236], [5.149, 2.65, 5.815], [10.869, 0.116, 0.008], [7.311, 9.142, 5.802], [7.936, 2.097, 9.037], [9.208, 6.823, 6.099], [0.969, 9.918, 8.113], [9.715, 1.866, 3.7], [9.505, 8.609, 1.408], [7.352, 11.301, 4.419], [3.042, 3.664, 8.146], [4.214, 8.706, 0.126], [9.788, 3.948, 0.377], [1.599, 9.383, 4.825], [2.038, 1.281, 0.334], [0.356, 3.868, 6.481], [1.429, 6.202, 3.78], [6.581, 8.49, 10.162], [5.675, 2.124, 2.431], [5.281, 10.961, 1.525], [0.774, 6.795, 6.66], [4.288, 9.095, 5.681], [3.608, 8.283, 3.105], [3.817, 3.483, 1.039], [9.367, 4.507, 3.16], [2.328, 10.448, 10.39], [1.145, 4.512, 10.919], [7.764, 5.662, 9.001], [3.186, 0.101, 6.777], [0.642, 8.955, 0.259], [5.93, 2.084, 11.099], [3.193, 3.34, 3.839], [10.431, 1.238, 8.982], [10.209, 7.442, 3.749], [0.01, 1.035, 6.313], [9.749, 10.558, 7.58], [5.899, 6.248, 7.084], [7.028, 10.84, 7.755], [1.615, 1.171, 8.622], [8.153, 4.376, 6.452], [9.462, 8.816, 9.917], [2.499, 6.976, 0.998], [9.026, 6.523, 11.043], [11.118, 6.421, 1.053], [3.46, 6.274, 8.679], [4.355, 5.688, 2.356], [0.232, 2.911, 2.011], [1.328, 10.692, 2.202], [9.662, 9.875, 5.089]], "Ti": [[7.701, 5.961, 7.186], [2.937, 10.96, 8.689], [8.015, 7.492, 9.734], [4.547, 4.008, 4.818], [3.03, 10.568, 5.204], [9.822, 3.018, 2.224], [5.844, 9.505, 0.405], [6.59, 1.089, 1.018], [10.808, 5.363, 10.885], [8.86, 8.16, 4.821], [4.167, 7.43, 1.685], [5.353, 4.097, 1.973], [1.129, 10.911, 0.39], [10.386, 8.085, 0.027], [8.183, 10.817, 6.087], [0.099, 0.154, 7.889], [4.465, 5.03, 7.892]]}}, "structure_relaxed_by_dft": {"cubic_cell_side_angstrom": 11.368, "positions_angstrom": {"La": [[0.074, 2.307, 10.766], [5.878, 9.509, 3.823], [8.416, 6.426, 2.042], [1.174, 5.144, 8.274], [10.834, 5.454, 4.918], [2.75, 7.301, 5.448], [7.418, 2.279, 4.24], [10.605, 8.351, 7.678], [3.34, 1.178, 2.478], [8.67, 11.139, 9.653], [3.65, 2.589, 10.247], [6.077, 1.637, 7.784], [2.401, 8.1, 10.148], [7.631, 3.822, 10.497], [9.677, 2.813, 7.37], [0.931, 8.205, 2.586], [11.191, 0.094, 4.059], [1.986, 4.774, 1.888], [5.752, 8.803, 7.632], [2.168, 2.261, 6.278]], "O": [[3.715, 5.14, 6.034], [6.038, 4.333, 3.794], [4.357, 0.661, 9.155], [1.986, 0.78, 4.455], [7.516, 7.58, 3.776], [8.047, 7.844, 7.95], [8.202, 1.993, 1.404], [8.103, 1.38, 6.327], [6.664, 4.838, 1.044], [6.118, 8.227, 1.666], [7.186, 10.897, 0.029], [0.058, 6.855, 9.698], [4.282, 11.15, 4.045], [3.654, 9.285, 8.49], [5.476, 3.918, 8.959], [10.497, 4.225, 9.236], [5.143, 2.67, 5.838], [10.836, 0.131, 0.038], [7.301, 9.122, 5.787], [7.939, 2.091, 9.047], [9.224, 6.851, 6.082], [0.955, 9.904, 8.119], [9.703, 1.838, 3.668], [9.47, 8.604, 1.395], [7.326, 11.297, 4.434], [3.045, 3.673, 8.133], [4.207, 8.702, 0.14], [9.803, 3.938, 0.386], [1.587, 9.386, 4.826], [2.014, 1.274, 0.353], [0.36, 3.867, 6.468], [1.419, 6.165, 3.785], [6.569, 8.456, 10.151], [5.692, 2.124, 2.454], [5.276, 10.956, 1.524], [0.765, 6.799, 6.656], [4.275, 9.082, 5.681], [3.586, 8.252, 3.116], [3.819, 3.465, 1.049], [9.316, 4.481, 3.178], [2.305, 10.453, 10.382], [1.168, 4.5, 10.901], [7.783, 5.64, 8.96], [3.168, 0.099, 6.772], [0.628, 8.948, 0.252], [5.917, 2.1, 11.104], [3.22, 3.33, 3.837], [10.421, 1.214, 8.984], [10.201, 7.439, 3.722], [0.015, 1.043, 6.308], [9.734, 10.551, 7.553], [5.901, 6.218, 7.057], [6.999, 10.822, 7.735], [1.61, 1.187, 8.619], [8.226, 4.399, 6.381], [9.442, 8.792, 9.896], [2.495, 6.969, 0.994], [9.013, 6.498, 11.024], [11.108, 6.416, 1.053], [3.463, 6.285, 8.683], [4.361, 5.68, 2.347], [0.259, 2.961, 2.054], [1.305, 10.665, 2.214], [9.651, 9.872, 5.078]], "Ti": [[7.71, 5.961, 7.155], [2.939, 10.965, 8.69], [8.009, 7.474, 9.719], [4.555, 4.017, 4.823], [3.022, 10.559, 5.191], [9.831, 3.023, 2.217], [5.833, 9.508, 0.417], [6.597, 1.092, 1.019], [10.826, 5.358, 10.871], [8.865, 8.155, 4.792], [4.163, 7.419, 1.688], [5.354, 4.083, 1.978], [1.105, 10.9, 0.407], [10.369, 8.073, 0.031], [8.151, 10.806, 6.076], [0.103, 0.156, 7.884], [4.457, 5.028, 7.895]]}}, "run_times": ["melt and quench on the learned potential PET-MAD-S 1.6 (with VASP's single points, to correct its pressure), 6 runs (101 atoms): 7,228 to 13,974 s each on 4 vCPUs (AMD EPYC).", "r²SCAN+rVV10 relaxation in VASP, 6 runs (101 atoms): 634 to 3,073 s each on 16 vCPUs (AMD EPYC, Intel Xeon).", "r²SCAN response to a field in VASP, 4 runs (101 atoms): 1,892 to 6,715 s each on 16 vCPUs (AMD EPYC, Intel Xeon).", "r²SCAN+rVV10 force constants in VASP, 4 runs (101 atoms): 1,545 to 2,763 s each on 16 vCPUs (AMD EPYC).", "r²SCAN+rVV10 elastic constants in VASP, 6 runs (101 atoms): 1,385 to 4,797 s each on 16 vCPUs (AMD EPYC, Intel Xeon).", "HSE06 levels in VASP, 4 runs (101 atoms): 408 to 704 s each on 16 vCPUs (AMD EPYC, Intel Xeon).", "r²SCAN optical spectrum in VASP, 4 runs (101 atoms): 908 to 2,322 s each on 16 vCPUs (AMD EPYC, Intel Xeon)."]}